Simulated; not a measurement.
{"material": "amorphous Hf₃₀Sr₂₉Al₂₁Ti₂₀ oxide", "family": "amorphous high-κ oxides", "design": {"base": "Al", "second": "Hf", "second_percent": 30, "third": "Sr", "third_percent": 29, "fourth": "Ti", "fourth_percent": 20, "nitrogen": 0}, "nominal_atomic_percent": {"Al": 8.06, "Hf": 11.52, "O": 61.61, "Sr": 11.13, "Ti": 7.68}, "method": "One cell of this glass, which learned potentials quenched from the melt and DFT then relaxed. One cell's values scatter about the glass's. Springs kept the hot anions from pairing. So fast a quench leaves more disorder than a real glass has, and the composition may really crystallise or unmix. VASP then calculated the cells in r²SCAN+rVV10 at one k-point, without spin. A cell counts as relaxed if no force is over 0.15 eV/Å. A learned potential proposes how the ions follow a strain or a field, and directions in which it slides are pinned. That can leave one cell's modulus a fifth too high. The moduli are Voigt's averages, an upper bound. Neighbours are counted within 1.32 times the cation's usual distance to its three nearest anions, and their means are over the cations. The mean bond length averages each kind of bond's median. The formation energy is from the elements' crystals and molecules, whose runs had their own cutoff and k-meshes, with no correction. The electrons' responses are plain r²SCAN's. The spectrum is of independent electrons on a finer mesh, with the empty bands raised by HSE06's shift. Tauc's line is fitted where α is 30,000 to 200,000 per cm, and no gap is given where it ends well below the cells' lowest transitions. The index is at 633 nm, from ε∞ in a finite field, with that spectrum's dispersion.", "check_against_measurements": {"summary": "Against measurements on dense films and bulk glasses of oxides and oxynitrides, this method's mean error, and its root-mean-square error in a change, were: density 1% low and 5% (45 cases); Young's modulus 18% low and 21% (29 cases); index 1% high and 3% (34 cases); dielectric constant κ 3% low and 37% (76 cases); Tauc gap 13% low and 23% (31 cases, and 1 with no value). Over amorphous materials of all sorts, they were 1% high and 2% for 50 bond lengths, and 1% high and 13% for 53 coordination numbers. No formation energy or thermal conductivity was compared.", "properties": {"density": {"bar": "met", "least_change_taken_as_resolved": "12%"}, "Young's modulus": {"bar": "missed, with an error in a change of 21% (23% among films), against a bar of 11% and 64% for predicting no change", "least_change_taken_as_resolved": "26%"}, "refractive index": {"bar": "missed, with an error in a change of 4.1% among films, against a bar of 3.5% and 19% for predicting no change", "least_change_taken_as_resolved": "7%"}, "dielectric constant κ": {"bar": "missed, with an error in a change of 37% (45% among films), against a bar of 15% and 90% for predicting no change", "least_change_taken_as_resolved": "57%"}, "Tauc gap": {"bar": "missed, with an error in a change of 23%, against a bar of 9% and 39% for predicting no change", "least_change_taken_as_resolved": "26%"}, "mean bond length": {"bar": "missed, with an error in a change of 2.7% among films, against a bar of 2% and 22% for predicting no change", "least_change_taken_as_resolved": "4%"}, "mean coordination number": {"bar": "missed, with an error in a change of 13% (15% among films), against a bar of 10% and 69% for predicting no change", "least_change_taken_as_resolved": "17%"}}}, "atoms_in_the_cell": {"Al": 8, "Hf": 12, "O": 63, "Sr": 11, "Ti": 8}, "density_g_per_cm3": 5.437, "youngs_modulus_gpa": 84.56, "mean_coordination": 5.615, "mean_bond_length_angstrom": 2.174, "formation_energy_ev_per_atom": -3.464, "static_dielectric_constant": 13.554, "refractive_index": 1.894, "tauc_gap_ev": 4.86, "bulk_modulus_gpa": 71.211, "shear_modulus_gpa": 32.471, "electronic_dielectric_constant": 3.481, "hse06_gap_between_levels_at_gamma_ev": 4.835, "failures": [], "structure_from_the_learned_potential": {"cubic_cell_side_angstrom": 11.306, "positions_angstrom": {"Al": [[7.987, 1.251, 0.537], [0.986, 2.187, 8.123], [5.482, 3.136, 0.067], [2.327, 5.995, 11.172], [11.112, 5.77, 1.146], [4.263, 9.256, 9.284], [5.073, 3.192, 6.371], [3.709, 0.961, 7.833]], "Hf": [[1.326, 7.97, 2.388], [0.696, 3.26, 3.105], [1.378, 9.178, 10.29], [2.047, 2.549, 10.807], [4.858, 8.151, 0.704], [7.577, 4.081, 8.842], [6.96, 10.479, 3.377], [1.446, 11.248, 1.895], [3.905, 9.776, 3.497], [2.062, 4.643, 5.702], [7.249, 7.745, 4.705], [10.194, 3.207, 0.053]], "O": [[3.406, 8.004, 2.359], [5.614, 9.19, 2.366], [0.933, 3.591, 7.12], [5.42, 3.628, 4.672], [9.122, 5.067, 7.604], [3.664, 4.115, 6.796], [5.223, 0.046, 3.903], [0.107, 2.628, 9.702], [11.019, 1.107, 7.591], [7.927, 11.245, 1.734], [0.855, 9.319, 0.966], [10.885, 9.842, 9.729], [8.38, 4.267, 4.68], [2.598, 1.882, 8.875], [5.763, 9.381, 10.53], [3.964, 6.418, 0.203], [6.524, 7.118, 0.193], [8.555, 2.31, 8.207], [6.391, 1.614, 0.08], [3.282, 9.067, 5.529], [0.249, 4.465, 4.72], [1.794, 0.472, 11.265], [8.459, 8.646, 10.411], [5.027, 1.56, 6.897], [3.841, 2.469, 0.326], [10.403, 4.49, 2.112], [3.382, 9.195, 10.907], [9.991, 7.565, 8.211], [0.761, 2.93, 1.009], [0.793, 9.204, 6.373], [10.71, 5.136, 10.915], [10.525, 2.115, 3.943], [7.274, 6.142, 8.994], [5.039, 7.766, 8.806], [1.769, 9.761, 3.381], [2.425, 0.449, 6.726], [5.676, 4.002, 1.553], [2.312, 4.539, 10.214], [10.628, 7.278, 1.857], [6.596, 6.135, 3.652], [7.612, 8.519, 8.049], [4.543, 10.9, 8.61], [9.335, 1.154, 10.681], [10.657, 11.101, 2.518], [6.325, 9.389, 5.13], [3.482, 11.04, 2.019], [8.813, 10.828, 8.177], [1.692, 1.505, 3.037], [5.78, 3.823, 9.775], [8.309, 8.841, 3.333], [2.531, 9.282, 8.532], [6.516, 3.976, 6.999], [1.564, 5.983, 1.491], [0.522, 7.616, 4.22], [1.367, 7.222, 10.302], [8.428, 0.269, 4.378], [6.864, 6.412, 6.227], [8.403, 3.847, 10.684], [1.493, 6.373, 6.779], [2.557, 3.832, 3.83], [8.973, 2.299, 1.619], [2.901, 6.379, 4.711], [9.011, 7.62, 5.689]], "Sr": [[4.184, 2.086, 3.042], [4.368, 5.459, 8.759], [6.593, 10.857, 7.075], [10.003, 6.032, 4.052], [4.168, 5.487, 2.806], [10.329, 9.704, 4.856], [7.622, 5.218, 1.368], [4.497, 0.159, 11.179], [9.515, 9.328, 1.098], [0.136, 5.572, 8.683], [9.929, 3.058, 6.134]], "Ti": [[6.812, 4.801, 5.152], [9.346, 9.117, 8.929], [8.422, 6.789, 7.412], [9.638, 1.016, 8.812], [9.434, 1.053, 3.007], [6.775, 7.851, 9.74], [1.856, 7.599, 5.511], [2.292, 9.981, 6.829]]}}, "structure_relaxed_by_dft": {"cubic_cell_side_angstrom": 11.291, "positions_angstrom": {"Al": [[7.982, 1.247, 0.535], [0.975, 2.209, 8.108], [5.472, 3.133, 0.052], [2.313, 5.997, 11.163], [11.092, 5.769, 1.145], [4.249, 9.235, 9.27], [5.075, 3.18, 6.357], [3.7, 0.969, 7.818]], "Hf": [[1.323, 7.953, 2.411], [0.703, 3.256, 3.099], [1.384, 9.205, 10.296], [2.038, 2.534, 10.785], [4.854, 8.14, 0.703], [7.566, 4.075, 8.826], [6.953, 10.464, 3.369], [1.446, 11.228, 1.895], [3.906, 9.761, 3.493], [2.063, 4.649, 5.684], [7.218, 7.735, 4.707], [10.178, 3.194, 0.054]], "O": [[3.403, 7.995, 2.357], [5.61, 9.181, 2.355], [0.926, 3.618, 7.115], [5.416, 3.607, 4.656], [9.114, 5.05, 7.596], [3.666, 4.107, 6.771], [5.218, 0.052, 3.888], [0.107, 2.624, 9.687], [11.008, 1.119, 7.565], [7.908, 11.224, 1.726], [0.858, 9.303, 0.984], [10.871, 9.852, 9.709], [8.369, 4.259, 4.643], [2.582, 1.886, 8.852], [5.764, 9.365, 10.497], [3.955, 6.404, 0.206], [6.526, 7.112, 0.203], [8.546, 2.298, 8.204], [6.385, 1.616, 0.076], [3.286, 9.041, 5.539], [0.248, 4.467, 4.716], [1.791, 0.429, 11.221], [8.463, 8.631, 10.397], [5.034, 1.557, 6.9], [3.832, 2.461, 0.317], [10.403, 4.475, 2.109], [3.387, 9.186, 10.9], [9.984, 7.548, 8.196], [0.748, 2.875, 1.01], [0.791, 9.203, 6.373], [10.684, 5.127, 10.905], [10.52, 2.112, 3.947], [7.276, 6.131, 8.979], [5.031, 7.747, 8.788], [1.769, 9.749, 3.393], [2.435, 0.452, 6.692], [5.669, 3.987, 1.546], [2.288, 4.531, 10.211], [10.613, 7.27, 1.874], [6.573, 6.128, 3.635], [7.603, 8.508, 8.033], [4.515, 10.884, 8.599], [9.331, 1.148, 10.672], [10.65, 11.1, 2.512], [6.291, 9.382, 5.125], [3.477, 11.02, 2.01], [8.806, 10.809, 8.145], [1.705, 1.504, 3.044], [5.757, 3.816, 9.744], [8.291, 8.828, 3.336], [2.524, 9.258, 8.53], [6.521, 3.965, 6.978], [1.556, 5.968, 1.5], [0.502, 7.615, 4.241], [1.363, 7.237, 10.311], [8.419, 0.265, 4.38], [6.858, 6.391, 6.213], [8.383, 3.834, 10.667], [1.533, 6.371, 6.803], [2.561, 3.839, 3.813], [8.96, 2.295, 1.621], [2.874, 6.381, 4.672], [8.99, 7.616, 5.682]], "Sr": [[4.192, 2.091, 3.006], [4.329, 5.452, 8.745], [6.577, 10.849, 7.079], [9.979, 6.027, 4.042], [4.158, 5.483, 2.779], [10.294, 9.675, 4.877], [7.612, 5.213, 1.381], [4.505, 0.148, 11.176], [9.508, 9.319, 1.102], [0.14, 5.572, 8.681], [9.908, 3.064, 6.126]], "Ti": [[6.798, 4.787, 5.123], [9.345, 9.106, 8.912], [8.416, 6.779, 7.404], [9.638, 1.004, 8.796], [9.425, 1.059, 3.017], [6.768, 7.844, 9.724], [1.851, 7.593, 5.523], [2.297, 9.971, 6.826]]}}, "run_times": ["melt and quench on the learned potential PET-MAD-S 1.6 (with VASP's single points, to correct its pressure), 6 runs (96 to 102 atoms): 7,700 to 10,337 s each on 4 vCPUs (AMD EPYC).", "r²SCAN+rVV10 relaxation in VASP, 6 runs (96 to 102 atoms): 389 to 2,246 s each on 16 vCPUs (AMD EPYC, Intel Xeon).", "r²SCAN response to a field in VASP, 4 runs (99 to 102 atoms): 1,329 to 2,145 s each on 16 vCPUs (AMD EPYC, Intel Xeon).", "r²SCAN+rVV10 force constants in VASP, 4 runs (99 to 102 atoms): 882 to 1,309 s each on 16 vCPUs (AMD EPYC, Intel Xeon).", "r²SCAN+rVV10 elastic constants in VASP, 6 runs (96 to 102 atoms): 1,088 to 1,919 s each on 16 vCPUs (AMD EPYC, Intel Xeon).", "HSE06 levels in VASP, 4 runs (99 to 102 atoms): 270 to 361 s each on 16 vCPUs (AMD EPYC).", "r²SCAN optical spectrum in VASP, 4 runs (99 to 102 atoms): 678 to 1,083 s each on 16 vCPUs (AMD EPYC)."]}